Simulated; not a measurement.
{"formula": "V4O3F9", "space_group": "P1", "property": "Bader charges", "method": {"name": "r²SCAN+U (U = 1 eV on V), with Bader's analysis of the density", "program": "our DFT code", "known_error": "In our tests on over 100 crystals, our DFT code's and VASP's mean charges of an element differed by 0.01 e in the median, and by about 0.3 e at most, in perchlorates, where our DFT code's match a calculation with all the electrons."}, "notes": ["Sites are numbered by element in the order of the structure's list, and are given only where an element's atoms differ by 0.05 e or more.", "A Bader charge is not an oxidation state: in a salt it's usually smaller, and in an alloy it also counts how the atoms share the space.", "Our own script averages the atoms' charges, and gives any maximum of the density on a bond between two like atoms of a non-metal or metalloid to those atoms.", "The remaining notes are on the crystal's structure and ground state.", "In our tests on five chlorides and bromides, the gap in r²SCAN with a U was up to 1.5 eV too narrow. We have tested no fluoride, whose gap may be several eV too narrow.", "r²SCAN+U can choose the wrong magnetic order, or give one to a crystal that really has none."], "caution": "The crystal's structure or ground state is in some doubt; see the notes after the results.", "values": {"mean_charges_e": {"V": 2.27, "O": -0.9, "F": -0.71}, "charges_of_unlike_sites_e": {"V1": 2.32, "V2": 2.29, "V3": 2.19, "V4": 2.29}, "mean_basin_volumes_Å3": {"V": 7.1, "O": 14.9, "F": 13.9}}, "structure": {"cell": {"a": 5.168, "b": 5.282, "c": 8.854, "alpha": 74.16, "beta": 90.03, "gamma": 61.13}, "sites": [["V", "1a", 0, 0, 0], ["V", "1a", 0.2292, 0.4534, 0.748], ["V", "1a", 0.4824, 0.9823, 0.5044], ["V", "1a", 0.7366, 0.5056, 0.2629], ["O", "1a", 0.1441, 0.2164, 0.9248], ["O", "1a", 0.2711, 0.2501, 0.6298], ["O", "1a", 0.6928, 0.7151, 0.3772], ["F", "1a", 0.1657, 0.2303, 0.3263], ["F", "1a", 0.1883, 0.7216, 0.8801], ["F", "1a", 0.2972, 0.7485, 0.5872], ["F", "1a", 0.3136, 0.7106, 0.1774], ["F", "1a", 0.6481, 0.2365, 0.8367], ["F", "1a", 0.6731, 0.2127, 0.4256], ["F", "1a", 0.7763, 0.2222, 0.1374], ["F", "1a", 0.801, 0.7342, 0.6811], ["F", "1a", 0.8101, 0.7375, 0.079]], "relaxed_in": "r²SCAN+U (U = 1 eV on V)", "starting_structure": "a calculated one from the Materials Project"}, "ground_state": {"method": "r²SCAN+U", "program": "our DFT code", "energy_above_hull_meV_per_atom": 1, "magnetic_order": "ferromagnetic", "kind_of_order_is_decided_in_this_method": false}, "notes_on_the_results": {"notes": ["The remaining notes are on the crystal's structure and ground state.", "The magnetic order is undecided, since the lowest states are too close to rank with confidence."]}, "run_times": {"this_property": ["Our DFT code, r²SCAN+U single point with Bader charges (16 atoms, 256 k-points, spin-polarised): 1.7 min on 16 vCPUs (AMD EPYC)."]}}